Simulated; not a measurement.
{"formula": "SrTa4S8", "space_group": "P-1", "property": "relaxed structure and formation energy", "method": {"name": "r²SCAN+rVV10", "program": "our DFT code", "known_error": "On layered crystals in our tests, it missed measured formation enthalpies by 0.08 eV per atom and volumes by 1.9% on average. Its competing phases and elements may have used any of our builds. Put on one zero, their energies agreed within 0.13 meV per atom in nine of ten, but about one magnetic run in fifty ended in another state."}, "notes": ["The values with spin–orbit coupling rest on a further run, with no atom moved. All the others leave it out.", "The hull is built from a list of measured and predicted phases of these elements, in the same method. Most of those were relaxed by a learned potential and then loosely by DFT, which in a few left the potential's cell as it was.", "In our tests the cohesive energies of 22 transition metals missed by 0.4 eV per atom on average, and a compound carries its elements' errors in proportion.", "The states at the Fermi level are averaged over about 0.1 eV.", "A label such as Ta1 counts that element's sites, in the structure's order."], "values": {"formation_energy_eV_per_atom": -1.448, "energy_above_hull_meV_per_atom": 31, "cohesive_energy_eV_per_atom": 6.06, "band_gap_eV": 0.0, "states_at_fermi_level_per_eV_per_atom": 0.37, "unenhanced_sommerfeld_coefficient_mJ_per_K2_per_mol_of_atoms": 0.86, "density_g_per_cm3": 6.79, "volume_Å3_per_atom": 20.08, "magnetic_order": "none", "formation_energy_with_spin_orbit_eV_per_atom": -1.444, "band_gap_with_spin_orbit_eV": 0.0, "states_at_fermi_level_with_spin_orbit_per_eV_per_atom": 0.37, "dimensions_of_bonding": 2, "is_polar": false, "nearest_neighbours_Å": {"Ta–S": 2.45, "Sr–S": 2.82}, "neighbours": {"Sr": "6 S at 2.82 to 2.97 Å [distorted SrS₆ trigonal prism]", "Ta1, Ta2, Ta3 and Ta4": "6 S at 2.45 to 2.51 Å and 6 Ta at 3.31 to 3.40 Å [TaS₆ trigonal prism]", "S1 and S2": "3 Ta at 2.50 to 2.51 Å and 2 Sr at 2.91 to 2.97 Å", "S3, S4, S5 and S6": "3 Ta at 2.45 to 2.46 Å", "S7 and S8": "3 Ta at 2.46 to 2.51 Å and 1 Sr at 2.82 to 2.86 Å"}, "shortest_distances_of_other_pairs_Å": {"Sr–Ta": 3.78}, "lowest_mixture_of_other_formulas": [{"formula": "SrTa3S6", "space_group": "R32", "share_of_atoms": 0.769, "formation_energy_eV_per_atom": -1.559, "structure_is_from": "our own calculations"}, {"formula": "TaS2", "space_group": "P6_3/mmc", "share_of_atoms": 0.231, "formation_energy_eV_per_atom": -1.209, "structure_is_from": "the Materials Project"}], "energy_above_that_mixture_meV_per_atom": 31}, "structure": {"cell": {"a": 5.809, "b": 6.704, "c": 13.551, "alpha": 97.11, "beta": 94.37, "gamma": 90}, "sites": [["Sr", "2i", 0.1893, 0.249, 0.4963], ["Ta", "2i", 0.212, 0.8193, 0.7782], ["Ta", "2i", 0.2174, 0.3196, 0.778], ["Ta", "2i", 0.2896, 0.4279, 0.2226], ["Ta", "2i", 0.2893, 0.9334, 0.2225], ["S", "2i", 0.0263, 0.5379, 0.6601], ["S", "2i", 0.0265, 0.0421, 0.6602], ["S", "2i", 0.0653, 0.0987, 0.8901], ["S", "2i", 0.0649, 0.5963, 0.89], ["S", "2i", 0.4361, 0.1522, 0.1088], ["S", "2i", 0.4311, 0.6524, 0.1095], ["S", "2i", 0.4671, 0.7099, 0.3392], ["S", "2i", 0.4854, 0.2099, 0.3397]], "relaxed_in": "r²SCAN+rVV10", "before_relaxation": {"source": "a guess, made by putting other elements into another crystal's structure, and relaxing or resizing it with learned potentials", "space_group": "P-1", "cell": {"a": 5.883, "b": 6.795, "c": 14.287, "alpha": 96.99, "beta": 95.5, "gamma": 90.37}, "sites": [["Sr", "2i", 0.1945, 0.2501, 0.4964], ["Ta", "2i", 0.2242, 0.8196, 0.7641], ["Ta", "2i", 0.225, 0.3195, 0.7641], ["Ta", "2i", 0.2762, 0.4299, 0.2351], ["Ta", "2i", 0.2766, 0.9303, 0.2358], ["S", "2i", 0.0322, 0.5378, 0.6522], ["S", "2i", 0.0325, 0.0418, 0.6517], ["S", "2i", 0.0816, 0.0962, 0.8706], ["S", "2i", 0.083, 0.5969, 0.8711], ["S", "2i", 0.418, 0.1521, 0.1277], ["S", "2i", 0.4182, 0.6536, 0.1284], ["S", "2i", 0.4618, 0.7083, 0.3457], ["S", "2i", 0.475, 0.2095, 0.3447]]}}, "notes_on_the_results": {"notes": ["DFT reaches this structure both by itself and after a learned potential has taken the relaxation's first steps. No distortion of lower symmetry was looked for, except any that an order of spins or orbitals brings, so the crystal may be unstable against one.", "Through its 6 S, Sr shares a face with 1 Ta, edges with 2 Sr and 3 Ta, and corners with 9 Ta. Through its 6 S, Ta1 shares edges with 1 Sr and 6 Ta, and corners with 3 Sr. Through its 6 S, Ta2 shares a face with 1 Sr, edges with 6 Ta, and corners with 2 Sr. Through their 6 S, Ta3 and Ta4 each share edges with 1 Sr and 6 Ta, and corners with 2 Sr.", "The strongest bonds, judged by their lengths, form layers, and the shortest contact between those is S–S at 3.50 Å.", "The formation energy is relative to fcc Sr (ferromagnetic in r²SCAN+rVV10, unlike the real metal; the moments lower that metal by about 8 meV per Sr atom), bcc Ta and orthorhombic S₈.", "An estimate puts this formula's other structure higher. It rests on a stored DFT result in ABINIT's r²SCAN, shifted by a fit to the scale of our DFT code's r²SCAN+rVV10. Only the shift depends on a structure that a learned potential relaxed.", "No lower state came from starting with parallel or opposed spins. The first, coarse run had moments, which died in the relaxation."]}, "run_times": {"relaxation_and_ground_state": ["The learned potential PET-MAD, first guess at the structure, which DFT may not use (26 atoms): 13 s on 4 vCPUs (Intel Xeon).", "Our DFT code, r²SCAN+rVV10 single point, 16 runs: from 9 s (26 atoms, 64 k-points, light settings) to 43 s (26 atoms, 64 k-points, spin-polarised, light settings) on 16 vCPUs (AMD EPYC), summing to 7.2 min.", "Our DFT code, r²SCAN+rVV10 relaxation, 6 runs (26 atoms): from 21 s (32 k-points, 6 steps) to 91 s (80 k-points, spin-polarised, 7 steps) on 16 vCPUs (AMD EPYC), summing to 5.3 min.", "Our DFT code, r²SCAN+rVV10 single point with band energies (26 atoms, 96 k-points, bands at 232 k-points): 62 s on 16 vCPUs (AMD EPYC).", "Our DFT code, r²SCAN+rVV10 single point with density of states (26 atoms, 50 k-points, 400-point k-mesh for the density of states): 41 s on 16 vCPUs (AMD EPYC).", "Our DFT code, r²SCAN+rVV10+SOC single point with density of states (26 atoms, 50 k-points, 400-point k-mesh for the density of states): 2.9 min on 16 vCPUs (AMD EPYC).", "Together these used 4.6 vCPU-hours."]}}